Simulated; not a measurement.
{"formula": "EuB4O7", "space_group": "Pmn2_1", "property": "relaxed structure and formation energy", "method": {"name": "r²SCAN", "program": "dft", "known_error": "On oxides and halides in our tests, it missed measured formation enthalpies by 0.07 eV per atom and volumes by 1% on average. Its competing phases and elements may have used any of our builds. Put on one zero, their energies agreed within 0.13 meV per atom in nine of ten, but about one magnetic run in fifty ended in another state."}, "notes": ["A learned potential took the relaxation's first steps, and DFT finished it. No distortion of lower symmetry was looked for, except any that an order of spins or orbitals brings, so the crystal may be unstable against one.", "The hull is built from a list of measured and predicted phases of these elements, in the same method. Most of those were relaxed by a learned potential and then loosely by DFT, which in a few left the potential's cell as it was.", "A label such as B1 counts that element's sites, in the structure's order.", "Our list of phases has no other structure of this formula, so none was compared.", "r²SCAN can make the volume of a compound of divalent Eu 5% too small.", "r²SCAN can choose the wrong magnetic order, or give one to a crystal that really has none."], "caution": "Some of these results are doubtful; see the notes after them.", "structure": {"cell": {"a": 10.723, "b": 4.43, "c": 4.237}, "sites": [["Eu", "2a", 0, 0.2101, 0], ["B", "4b", 0.1216, 0.6739, 0.4721], ["B", "4b", 0.2489, 0.822, 0.9969], ["O", "2a", 0, 0.7723, 0.5786], ["O", "4b", 0.1355, 0.7264, 0.1361], ["O", "4b", 0.1415, 0.3572, 0.544], ["O", "4b", 0.2222, 0.8681, 0.64]], "relaxed_in": "r²SCAN", "before_relaxation": {"source": "a measured one from the Crystallography Open Database", "space_group": "Pmn2_1", "cell": {"a": 10.731, "b": 4.435, "c": 4.24}, "sites": [["Eu", "2a", 0, 0.2116, 0], ["B", "4b", 0.122, 0.672, 0.463], ["B", "4b", 0.249, 0.822, 0.984], ["O", "2a", 0, 0.768, 0.581], ["O", "4b", 0.135, 0.727, 0.134], ["O", "4b", 0.141, 0.358, 0.546], ["O", "4b", 0.222, 0.868, 0.639]]}}, "values": {"formation_energy_eV_per_atom": -2.792, "energy_above_hull_meV_per_atom": 0, "cohesive_energy_eV_per_atom": 6.69, "band_gap_eV": 2.42, "gap_is_direct": true, "least_direct_gap_eV": 2.42, "density_g_per_cm3": 5.07, "volume_Å3_per_atom": 8.39, "magnetic_order": "ferromagnetic", "kind_of_order_is_decided_in_this_method": false, "net_moment_μB_per_formula_unit": 7.0, "dimensions_of_bonding": 3, "is_polar": true, "nearest_neighbours_Å": {"B–O": 1.42, "Eu–O": 2.54}, "neighbours": {"Eu": "15 O at 2.54 to 3.21 Å [1 more O at 3.49 Å]", "B1 and B2": "4 O at 1.42 to 1.55 Å", "O1": "2 B at 1.45 Å (129° apart) and 3 Eu (1 at 2.64, 1 at 3.06 and 1 at 3.13 Å)", "O2 and O3": "2 B at 1.42 to 1.45 Å (123 to 129° apart) and 2 Eu at 2.54 to 2.84 Å", "O4": "3 B (1 at 1.53 and 2 at 1.55 Å) and 1 Eu at 3.06 Å"}, "shortest_distances_of_other_pairs_Å": {"Eu–B": 3.15}, "lowest_mixture_of_other_formulas": [{"formula": "Eu3B8O16", "space_group": "P-1", "share_of_atoms": 0.75, "formation_energy_eV_per_atom": -2.88, "structure_is_by_analogy": true}, {"formula": "B2O3", "space_group": "P3_121", "share_of_atoms": 0.226, "formation_energy_eV_per_atom": -2.544, "structure_is_from": "the Materials Project"}, {"formula": "B6O", "space_group": "R-3m", "share_of_atoms": 0.024, "formation_energy_eV_per_atom": -0.753, "structure_is_from": "the Materials Project"}], "energy_above_that_mixture_meV_per_atom": -39}, "measured": ["Measured at an unlisted temperature: a = 10.731 Å, b = 4.435 Å and c = 4.240 Å (Machida et al., Acta Crystallographica B, 1980; COD 2105434). The relaxed volume is 0.3% smaller. In the measured cell, the relaxed fractional coordinates put every atom within 0.04 Å of its measured place.", "Measured: volume 8.41 Å³/atom (diffraction)."], "notes_on_the_results": {"notes": ["The lowest orders that were compared lie within 1 meV per magnetic atom of each other, so in this method the crystal would order only below about 10 K, if at all, unless other pairs of spins couple more strongly.", "Through its 15 O, Eu shares faces with 4 Eu and 2 B, edges with 12 B, and corners with 6 Eu and 4 B. Through its 4 O, B1 shares edges with 4 Eu, and corners with 1 Eu and 5 B (B–O–B 117 to 129°). Through its 4 O, B2 shares a face with 1 Eu, edges with 2 Eu, and corners with 1 Eu and 6 B (B–O–B 117 to 129°).", "The formation energy is relative to distorted bcc Eu (antiferromagnetic in r²SCAN), α-rhombohedral B and O₂ molecules.", "The relaxed crystal is itself among the listed phases, one from the Materials Project, and the Materials Project or the COD lists a sample in its space group.", "Going by its formulas, the lowest mixture of competing phases holds more trivalent Eu than the crystal does. r²SCAN binds that ion too weakly, and so puts the crystal too low against that mixture.", "The magnetic order is undecided, since the lowest states are too close to rank with confidence.", "The gap depends on the order: in r²SCAN and on the same k-points, another state, with opposed spins and no net moment, has a gap that is 0.21 eV wider.", "The band gap is direct, at Γ. Both edges of the gap belong to the majority spin. r²SCAN puts europium's filled 4f states too high, so the real gap may be much wider than r²SCAN's."]}, "run_times": {"relaxation_and_ground_state": ["The learned potential PET-OMat, first guess at the structure, which DFT may not use (24 atoms): 13 s on 4 vCPUs (AMD EPYC).", "r²SCAN single point, 4 runs (24 atoms, spin-polarised): from 26 s (60 k-points) to 26 s (72 k-points, light settings) on 4 vCPUs (AMD EPYC), summing to 1.7 min.", "r²SCAN single point, 9 runs (spin-polarised): from 13 s (24 atoms, 60 k-points, light settings) to 29 s (24 atoms, 196 k-points) on 16 vCPUs (AMD EPYC), summing to 2.8 min.", "r²SCAN relaxation (24 atoms, 60 k-points, spin-polarised, 6 steps): 33 s on 16 vCPUs (Intel Xeon).", "r²SCAN single point with band energies, 2 runs (24 atoms, 196 k-points, spin-polarised): 19 s (bands at 4 k-points) and 45 s (bands at 87 k-points) on 16 vCPUs (AMD EPYC).", "Together these used 78 vCPU-minutes."]}}